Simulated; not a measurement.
{"formula": "Ag2MnSiSe4", "space_group": "I-42m", "property": "magnetic ordering temperature, exchange couplings and magnons", "method": {"name": "r²SCAN+rVV10 fit to collinear orders' energies, with a classical Monte Carlo", "program": "The DFT code and UppASD 6.0.2", "known_error": "On insulators in our tests, it came within a quarter of the measured ordering temperature for 8 of 17, and was mostly too high."}, "notes": ["The couplings are from the energies of collinear orders, with the relaxed crystal held. 12 runs were made, in cells of up to 32 atoms. The k-meshes have 15 to 36 points.", "The Curie–Weiss temperature is much rougher than an ordering temperature, and can have the wrong sign where couplings compete.", "A coupling's neighbours are the number of such pairs that an atom of its first site has, on average.", "With the same couplings, quantum spins S would have mean-field and Curie–Weiss temperatures (S + 1)/S times as large as these classical ones.", "For Cr, Mn, Fe and Ni, r²SCAN's couplings are about 1.2 to 2.2 times too strong (judging by Alaei et al., arXiv:2504.15764). Classical spins order too low, which partly hides that in the temperature.", "The remaining notes are on the crystal's structure and ground state.", "Without a U, the gap in r²SCAN+rVV10 of a compound with moments on an open d shell can be several times too narrow.", "r²SCAN+rVV10 can choose the wrong magnetic order, or give one to a crystal that really has none."], "caution": "Some of these results are doubtful; see the notes after them.", "structure": {"cell": {"a": 5.687, "c": 12.095}, "sites": [["Ag", "4d", 0, 0.5, 0.25], ["Mn", "2a", 0, 0, 0], ["Si", "2b", 0, 0, 0.5], ["Se", "8i", 0.2301, 0.2301, 0.3887]], "relaxed_in": "r²SCAN+rVV10", "starting_structure": "a calculated one from the Alexandria database"}, "values": {"neel_temperature_K": 10, "mean_field_temperature_K": 24, "curie_weiss_temperature_K": -37, "model_keeps_the_order": true, "magnon_bandwidth_meV": 3.1, "fastest_magnon_speed_km_per_s": 2.7, "mean_spins_with_what_they_induce_μB": {"Mn": 5.0}, "chief_couplings": [{"pair": "Mn–Mn", "distance_Å": 5.69, "neighbours": 4, "spins": "half opposed", "J_meV": -0.74}, {"pair": "Mn–Mn", "distance_Å": 7.26, "neighbours": 8, "spins": "half opposed", "J_meV": -0.05}, {"pair": "Mn–Mn", "distance_Å": 8.04, "neighbours": 4, "spins": "opposed", "J_meV": -1.53}]}, "ground_state": {"method": "r²SCAN+rVV10", "program": "dft", "energy_above_hull_meV_per_atom": 43, "magnetic_order": "antiferromagnetic"}, "notes_on_the_results": {"notes": ["They are fitted to E = −Σ J e·e over pairs of unit vectors, so a positive J favours parallel spins. There are 3 couplings, out to 8.0 Å, which take in those of longer bonds. The fit misses the energies by 0.13 meV per spin, where those energies span 7.9 meV per spin. So large a misfit could hide weak couplings that matter, so the results are rough.", "All of one atom's couplings add up to: Mn +6.11 meV. In such a sum each counts as positive where it favours this order. In the model, parallel spins lie 7.8 meV per spin above this order, with the structure held.", "In the model this order is stable against every small turn, so no spiral, canting or other order lies lower.", "In one direction its order has next to no stiffness, since its layers or chains are hardly coupled or since couplings cancel, and a lone layer or chain of such spins never quite orders. So the Monte Carlo's figure is only an estimate: the temperature at which the order spreads across the finite sample that was simulated, or across one of its layers. Whether and where the real crystal orders would depend on its anisotropy and on quantum fluctuations, which are left out.", "The magnons are from linear spin-wave theory without anisotropy. The long waves' speed in the slowest direction couldn't be settled.", "The remaining notes are on the crystal's structure and ground state.", "Another structure of this formula, one from the Materials Project in space group Pmn2_1, lies 17 meV per atom below the crystal."]}, "run_times": {"this_property": ["r²SCAN+rVV10 single point, 8 runs (spin-polarised): from 15 s (16 atoms, 30 k-points) to 36 s (32 atoms, 18 k-points) on 16 vCPUs (AMD EPYC), summing to 3.0 min.", "r²SCAN+rVV10 single point, 4 runs (16 atoms, spin-polarised): from 32 s (32 k-points) to 48 s (36 k-points) on 4 vCPUs (AMD EPYC), summing to 2.6 min.", "UppASD, classical Heisenberg Monte Carlo temperature scan with the model's ground state and spin waves (2 spins and 16 couplings per cell, supercells of some thousands of spins): 30 s on 16 vCPUs (AMD EPYC).", "Together these used 66 vCPU-minutes."]}}